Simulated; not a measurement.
{"formula": "MgGeSiO5", "space_group": "C2/c", "property": "refractive index and optical absorption", "method": {"name": "r²SCAN by independent particles, moved to HSE06's gap, without excitons, local fields, phonons or spin–orbit coupling", "program": "dft", "known_error": "In our tests on 54 crystals with direct gaps over 1.2 eV, it missed the refractive index measured below the gap by 3% on average, while Abbe numbers were about a quarter too high, and absorption near the edge was often only half the measured."}, "notes": ["The remaining notes are on the crystal's structure and ground state.", "The gap in r²SCAN is typically 20 to 30% too narrow, by our tests."], "values": {"refractive_index_at_long_wavelengths": 1.69, "electronic_permittivity": 2.85, "refractive_index_at_589_nm": 1.7, "refractive_index_at_589_nm_by_polarisation": {"at 42° from a": 1.69, "at 14° from c": 1.7, "along b": 1.71}, "birefringence_at_long_wavelengths": 0.018, "birefringence_at_589_nm": 0.017, "abbe_number": 70, "onset_of_direct_absorption_at_1_per_μm_eV": 6.26, "onset_above_band_gap_eV": 0.63, "onset_of_direct_absorption_at_10_per_μm_eV": 7.43, "direct_absorption_at_589_nm_per_μm": 0, "efficiency_of_an_ideal_solar_cell_0.5_μm_thick_by_direct_absorption_percent": 0.0}, "structure": {"cell": {"a": 6.993, "b": 8.044, "c": 6.833, "beta": 117.78}, "sites": [["Mg", "4e", 0, 0.3115, 0.25], ["Ge", "4a", 0, 0, 0], ["Si", "4e", 0, 0.65, 0.25], ["O", "4e", 0, 0.0703, 0.25], ["O", "8f", 0.0257, 0.2366, 0.5658], ["O", "8f", 0.1942, 0.4872, 0.8606]], "relaxed_in": "r²SCAN", "starting_structure": "a calculated one from the Alexandria database"}, "ground_state": {"method": "r²SCAN", "program": "dft", "energy_above_hull_meV_per_atom": 47, "magnetic_order": "none"}, "notes_on_the_results": {"notes": ["Every transition is moved up by 1.19 eV, which makes the least direct gap 6.00 eV, as in HSE06. The band gap in HSE06 is 5.63 eV, and without phonons nothing is absorbed between the two.", "The transition across r²SCAN's least direct gap, at Γ, is forbidden or nearly so: its Kane energy 2|p|²/m is under 0.01 eV. The first transition at that point whose mean Kane energy is 1 eV or more lies 0.25 eV higher.", "Some polarisation reaches 1 per μm at 6.23 eV, and at 7.07 eV all of them do, a spread of 0.84 eV. The first polarisation lies nearly perpendicular to the bc plane and the last along b, 90° apart.", "Up to 13 eV, the mean ε₂, smoothed by 0.1 eV, has a peak of 3.8 at 12.0 eV.", "The onsets share the error of HSE06's gap. In our tests on crystals other than halides to which it gave 4 to 6 eV, HSE06 missed 14 measured band gaps by 0.4 eV on average, nearly always too narrow, and 28 edges of absorption by as much, either way."]}, "run_times": {"this_property": ["HSE06 single point with band energies (16 atoms, 45 k-points, bands at 5 k-points): 14 s on 16 vCPUs (AMD EPYC).", "r²SCAN single point with independent-particle optics (16 atoms, 96 k-points, 48-point k-mesh for the optics, 99 bands, k·p interpolation between the k-points): 51 s on 4 vCPUs (AMD EPYC).", "r²SCAN single point with independent-particle optics (16 atoms, 96 k-points, 1 k-point for the optics, 28 empty bands): 17 s on 4 vCPUs (AMD EPYC).", "Together these used 8.3 vCPU-minutes."]}}